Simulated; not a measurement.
{"formula": "SrMnO3", "space_group": "C222_1", "property": "surface energy and band edges", "of": {"face": "(0 1 0)", "termination": "half a plane of Sr2O2, with 2 O at 0.86 Å beneath it as cut"}, "method": {"name": "r²SCAN+U (U = 1.7 eV on Mn) on a slab, with HSE06 for the band edges that are marked so", "program": "dft", "known_error": "Magnets with a gap are untested, and on ten faces of other crystals ionisation energies were on average 0.8 eV too low in r²SCAN and 0.4 eV off in HSE06, and up to 1.7 and 1.1 too low. No slab in those tests had a U."}, "notes": ["The slab was started in the crystal's magnetic order, and no other was tried at the face.", "The band edges are the crystal's own, and leave out the face's states in the gap.", "The moments are sizes, for each element's outermost atoms, however deep those lie. Each is within a sphere whose radius is about 0.4 of its atom's shortest bond, so a change in that bond at the face changes the value by that alone.", "The cut leaves half of one plane on each side, and a face that ends in a whole plane can have very different values.", "The cut breaks 32.3 Sr–O (2.68 to 2.98 Å) and 4.0 Mn–O (1.88 Å) bonds per nm², for the two new faces together.", "With a U, the d or f electrons at a face may have several states, and no other was sought.", "The slab is bare and stoichiometric. A learned potential (PET-OMat) chose its cut and starting positions, from which r²SCAN+U relaxed it, with its middle held. A reconstruction may have been missed.", "The remaining notes are on the crystal's structure and ground state.", "In our tests on oxides, the gap in r²SCAN with a U missed measured ones by 0.5 eV on average, and was about as often too wide as too narrow.", "r²SCAN+U can choose the wrong magnetic order, or give one to a crystal that really has none."], "structure": {"cell": {"a": 5.452, "b": 9.434, "c": 9.085}, "sites": [["Sr", "4a", 0.0167, 0, 0], ["Sr", "4b", 0, 0.3359, 0.25], ["Mn", "8c", 0.0156, 0.3329, 0.887], ["O", "4a", 0.5344, 0, 0], ["O", "4b", 0, 0.8193, 0.25], ["O", "8c", 0.2153, 0.2498, 0.4867], ["O", "8c", 0.227, 0.4086, 0.7382]], "relaxed_in": "r²SCAN+U (U = 1.7 eV on Mn)", "starting_structure": "a calculated one from the Materials Project", "slab": {"atoms": 100, "thickness_A": 23.6, "surface_cell": {"a": 5.45, "b": 9.09, "gamma": 90.0}}}, "values": {"surface_energy_J_per_m2": 1.08, "ionisation_energy_eV": 4.92, "electron_affinity_eV": 2.53, "ionisation_energy_hse06_eV": 5.69, "electron_affinity_hse06_eV": 2.14, "gap_at_face_eV": 2.06, "empty_surface_states_below_conduction_bottom_eV": 0.33, "tensile_surface_stress_averaged_over_directions_N_per_m": 0.2, "outer_atoms_move_out_from_slab_middle_A": {"Sr": -0.3, "O": -0.2}, "moment_within_spheres_of_topmost_atoms_μB": {"Mn": 2.43}, "their_moment_within_spheres_in_the_crystal_μB": {"Mn": 2.51}}, "ground_state": {"method": "r²SCAN+U", "program": "dft", "energy_above_hull_meV_per_atom": 0, "magnetic_order": "antiferromagnetic"}, "run_times": {"this_property": ["The learned potential PET-OMat, first guess at the structure, which DFT may not use (20 atoms): 10 s on 4 vCPUs (Intel Xeon).", "The learned potential PET-OMat, screening and relaxations of candidate slabs, 4 runs: from 1.8 min (at most 96 atoms, 1 face) to 5.2 min (at most 200 atoms, 1 face) on 16 vCPUs, summing to 14 min.", "r²SCAN+U relaxation in a fixed cell, 8 runs (spin-polarised, cell with vacuum): from 71 s (60 atoms, 6 k-points, 6 steps) to 4.0 min (120 atoms, 6 k-points, 6 steps) on 16 vCPUs (AMD EPYC), summing to 18 min.", "r²SCAN+U single point, 17 runs (spin-polarised): from 11 s (20 atoms, 72 k-points) to 4.3 min (120 atoms, 12 k-points, cell with vacuum) on 16 vCPUs, summing to 23 min.", "r²SCAN+U single point (20 atoms, 48 k-points, spin-polarised): 33 s on 4 vCPUs (AMD EPYC).", "r²SCAN+U single point with band energies, 4 runs (spin-polarised, cell with vacuum): from 4.4 min (100 atoms, 12 k-points, bands at 18 k-points) to 8.6 min (120 atoms, 12 k-points, bands at 22 k-points) on 16 vCPUs (AMD EPYC), summing to 23 min.", "r²SCAN+U single point with band energies (20 atoms, 32 k-points, bands at 1 k-point, spin-polarised): 26 s on 4 vCPUs (AMD EPYC).", "HSE06 single point with band energies (20 atoms, 32 k-points, bands at 1 k-point, spin-polarised): 76 s on 16 vCPUs (AMD EPYC).", "HSE06 single point, 4 runs (spin-polarised, cell with vacuum): from 2.3 min (40 atoms, 9 k-points) to 7.0 min (80 atoms, 6 k-points) on 16 vCPUs (AMD EPYC), summing to 17 min.", "Together these used 26 vCPU-hours.", "These runs were for 4 cuts of its faces together."]}}